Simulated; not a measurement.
{"formula": "MoCr4Pt", "space_group": "F-43m", "property": "electric field gradients and quadrupole couplings", "method": {"name": "r²SCAN", "program": "dft", "known_error": "In our tests on 74 crystals, none a known magnet or with a U, 83 quadrupole couplings lay typically 10% from the measured ones, but small ones can be far off, and in four salts with nearly degenerate d orbitals Fe's Mössbauer splittings were mostly 1.6 to 3 times too large."}, "notes": ["The gradients are for atoms at rest. Vzz is the tensor's principal value of largest size. A coupling is the size of eQVzz/h, for the isotope's tabulated quadrupole moment Q (Stone, IAEA, INDC(NDS)-0833, 2021).", "Spin–orbit coupling is left out, which can move the gradients at and beside Pt. In our tests it moved some heavy elements' by next to nothing, and Bi's in Bi₂Se₃ by over half.", "The gradients are those of the magnetic state, whose order, uneven filling of the orbitals or slight distortion can give a site a gradient or an asymmetry that the structure's symmetry forbids. Where it makes a site's atoms differ, the largest is given. An NQR line leaves out the hyperfine field of that order, which would split it."], "caution": "Some of these results are doubtful; see the notes after them.", "values": {"sites": {"Mo": {"Vzz_1e21_V_per_m2": -0.57, "asymmetry": 0.0, "isotope": "95Mo", "quadrupole_coupling_size_MHz": 0.305, "highest_NQR_line_MHz": 0.091}, "Cr": {"Vzz_1e21_V_per_m2": -3.02, "asymmetry": 0.18, "Vzz_axis": "at 38° to its shortest bond (to Cr)", "isotope": "53Cr", "quadrupole_coupling_size_MHz": 10.9, "highest_NQR_line_MHz": 5.5}, "Pt": {"Vzz_1e21_V_per_m2": null}}}, "structure": {"cell": {"a": 6.737}, "sites": [["Mo", "4a", 0, 0, 0], ["Cr", "16e", 0.6265, 0.6265, 0.6265], ["Pt", "4c", 0.25, 0.25, 0.25]], "relaxed_in": "r²SCAN", "starting_structure": "a calculated one from the Alexandria database"}, "ground_state": {"method": "r²SCAN", "program": "dft", "energy_above_hull_meV_per_atom": 313, "magnetic_order": "antiferromagnetic"}, "notes_on_the_results": {"notes": ["In 10²¹ V/m², Vzz comes out as −0.15 (asymmetry 0.00) at Pt. That isn't given as a value, since this run lacks the harder PAW data that we use for that element.", "By Löwdin's projections, Cr's d orbitals hold 5.21 electrons, and dxy + dx²−y² − (dxz + dyz)/2 − dz² is −0.20, with z along the axis of Vzz. These counts move charge from anions to cations, so they compare only between sites with like neighbours, and to about 0.03 electron. A positive imbalance makes Vzz more positive, but uneven p orbitals, which aren't counted, often outweigh it.", "At Mo, a coarser mesh of k-points may change the gradient by up to a quarter, or by 0.04 × 10²¹ V/m² where it is small.", "The remaining notes are on the crystal's structure and ground state.", "DFT often gives a metal weak moments that the real one lacks, so this one's may not be real.", "In its magnetic order, a distortion strains the crystal by up to 0.8%, which is averaged out in the structure that is given."]}, "run_times": {"this_property": ["r²SCAN single point with electric field gradients, 2 runs (6 atoms, spin-polarised): 85 s (2,400 k-points) and 2.4 min (17×17×17 k-mesh) on 16 vCPUs (AMD EPYC).", "r²SCAN single point (6 atoms, 1,152 k-points, spin-polarised): 2.5 min on 4 vCPUs (AMD EPYC).", "Together these used 71 vCPU-minutes."]}}